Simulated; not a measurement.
{"formula": "SeO2", "space_group": "Cc", "property": "band gap", "method": {"name": "HSE06, without phonons or spin–orbit coupling, but for the values that name the coupling", "program": "dft", "known_error": "In our tests on crystals other than halides to which it gave 4 to 6 eV, HSE06 missed 14 measured band gaps by 0.4 eV on average, nearly always too narrow, and 28 edges of absorption by as much, either way."}, "notes": ["HSE06's band edges were sought on its k-mesh, at points where the ground state's bands lie at or near their edges, and where its own levels pointed to a narrower gap. So a place that symmetry doesn't fix is usually taken from those bands, and is only rough.", "Coordinates of k are in the reciprocal axes of the conventional cell."], "caution": "The crystal's structure or ground state is in some doubt; see the notes after the results.", "structure": {"cell": {"a": 7.86, "b": 13.473, "c": 4.002, "beta": 118.87}, "sites": [["Se", "4a", 0, 0.143, 0], ["Se", "4a", 0.0481, 0.3786, 0.2075], ["O", "4a", -0.0029, 0.255, 0.2801], ["O", "4a", 0.2513, 0.346, 0.1241], ["O", "4a", 0.3918, 0.0973, 0.2674], ["O", "4a", 0.4857, 0.4327, 0.7954]], "relaxed_in": "r²SCAN+rVV10", "starting_structure": "a calculated one from the Alexandria database"}, "values": {"band_gap_eV": 4.4, "gap_type": "indirect", "valence_top_at": "near k = (0.22, 0, −0.37)", "conduction_bottom_at": "near k = (0, 0.4, 0)", "least_direct_gap_eV": 4.7, "least_direct_gap_at": "Γ", "band_gap_with_spin_orbit_eV": 4.38}, "ground_state": {"method": "r²SCAN+rVV10", "program": "dft", "energy_above_hull_meV_per_atom": 59, "band_gap_eV": 3.42, "magnetic_order": "none"}, "notes_on_the_results": {"notes": ["The gap with spin–orbit coupling is HSE06's, less the 0.02 eV that the coupling takes from the gap in r²SCAN on this structure.", "The remaining notes are on the crystal's structure and ground state.", "The crystal lies 59 meV per atom above another structure of this formula, a measured one (COD 9008418) in space group P4_2/mbc."]}, "run_times": {"this_property": ["HSE06 single point with band energies (12 atoms, 36 k-points, bands at 5 k-points): 19 s on 16 vCPUs (AMD EPYC).", "r²SCAN single point, 2 runs (12 atoms): 11 s (54 k-points) and 26 s (225 k-points) on 4 vCPUs (AMD EPYC).", "r²SCAN single point with band energies (12 atoms, 54 k-points, bands at 122 k-points): 10 s on 16 vCPUs (Intel Xeon).", "r²SCAN single point with band energies, 2 runs (12 atoms, 54 k-points): 13 s (bands at 15 k-points) and 15 s (bands at 31 k-points) on 4 vCPUs (AMD EPYC).", "r²SCAN+SOC single point with band energies (12 atoms, 54 k-points, with a search for the band edges over many further k-points): 26 s on 16 vCPUs (AMD EPYC).", "Together these used 19 vCPU-minutes.", "Of these, the runs added for a study of the band edges with spin–orbit coupling (methods run: r²SCAN, r²SCAN+SOC) used 14 vCPU-minutes.", "A calculation may also rest on runs that weren't added for it."]}}